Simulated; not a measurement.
{"formula": "NaLuPdO3", "space_group": "C2/m", "property": "electric field gradients and quadrupole couplings", "method": {"name": "r²SCAN", "program": "dft", "known_error": "In our tests on 74 crystals, 83 quadrupole couplings of various elements lay typically 10% from the measured ones, and within 25% four times in five, though small ones can be far off."}, "notes": ["The gradients are for atoms at rest. Vzz is the tensor's principal value of largest size. A coupling is the size of eQVzz/h, for the isotope's tabulated quadrupole moment Q (Stone, IAEA, INDC(NDS)-0833, 2021). A site's number counts its element's sites in the structure's order.", "Spin–orbit coupling is left out, which can move the gradients at and beside Lu. In our tests it moved some heavy elements' by next to nothing, and Bi's in Bi₂Se₃ by over half."], "caution": "Some of these results are doubtful; see the notes after them.", "structure": {"cell": {"a": 12.6, "b": 3.819, "c": 6.594, "beta": 104.91}, "sites": [["Na", "4i", 0.1527, 0, 0.0728], ["Lu", "4i", 0.1504, 0, 0.5824], ["Pd", "4i", 0.4954, 0, 0.7568], ["O", "4i", 0.005, 0, 0.296], ["O", "4i", 0.3271, 0, 0.6437], ["O", "4i", 0.3397, 0, 0.2073]], "relaxed_in": "r²SCAN", "starting_structure": "a guess, made by putting other elements into a structure that a learned potential had relaxed, and scaling its cell"}, "values": {"sites": {"Na": {"Vzz_1e21_V_per_m2": -0.64, "asymmetry": 0.86, "Vzz_axis": "towards a neighbouring O", "isotope": "23Na", "quadrupole_coupling_size_MHz": 1.6, "highest_NQR_line_MHz": 0.894}, "Lu": {"Vzz_1e21_V_per_m2": -17.5, "asymmetry": 0.42, "isotope": "175Lu", "quadrupole_coupling_size_MHz": 1476, "highest_NQR_line_MHz": 310}, "Pd": {"Vzz_1e21_V_per_m2": null}, "O1": {"Vzz_1e21_V_per_m2": 11.5, "asymmetry": 0.3, "isotope": "17O", "quadrupole_coupling_size_MHz": 7.09, "highest_NQR_line_MHz": 2.09}, "O2": {"Vzz_1e21_V_per_m2": 6.34, "asymmetry": 0.26, "isotope": "17O", "quadrupole_coupling_size_MHz": 3.93, "highest_NQR_line_MHz": 1.16}, "O3": {"Vzz_1e21_V_per_m2": 8.52, "asymmetry": 0.24, "isotope": "17O", "quadrupole_coupling_size_MHz": 5.27, "highest_NQR_line_MHz": 1.56}}}, "ground_state": {"method": "r²SCAN", "program": "dft", "energy_above_hull_meV_per_atom": 110, "magnetic_order": "none"}, "notes_on_the_results": {"notes": ["In 10²¹ V/m², Vzz comes out as −8.41 (asymmetry 0.03) at Pd. That isn't given as a value, since it's what is left of large parts that cancel, on which our codes have disagreed.", "Where the asymmetry is near 1, Vzz's sign and axis say little.", "The remaining notes are on the crystal's structure and ground state.", "In our tests on compounds of Rh, Ir, Pd, Pt or Au with oxygen or a halogen, so narrow a gap in r²SCAN was typically 45 to 65% narrower than HSE06's, which may itself be too wide."]}, "run_times": {"this_property": ["r²SCAN single point with electric field gradients (12 atoms, 240 k-points): 24 s on 4 vCPUs (Intel Xeon)."]}}